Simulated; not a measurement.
{"series": "Core levels of the products of the adsorption of the disubstituted silanes, SiH2X2, on dried amorphous SiO₂, with strained, exposed Si and 1.4 free OH per nm²", "what_changes": "the group X", "about": "These values are gathered from the members' own records, and the series may have further members that aren't given here. A pair of members is compared in the methods that have both. The methods disagree on it if two put it in opposite orders, each by more than any stated margin, and it's otherwise too close to tell if one is within that margin. Signs are counted likewise. A percentage is null where the mean size is within the margin. Agreement between methods doesn't show that they're right.", "quantities": [{"quantity": "Si 2p3/2 binding energy from the clean face's vacuum level, in eV", "methods_and_checks": ["Plane-wave PAW DFT in VASP 6.6.1, as the difference of total energies with and without a core hole, corrected on a surface for the hole's periodic images. Each functional takes the same structure, which r²SCAN+rVV10 in our DFT code relaxed, mostly from a learned potential's proposal. Each element's binding energies are tied to one measured line, so the functionals' agreement on their size shows little, and it's their changes between members that test them. The runs have a frozen core, and on our test molecules r²SCAN's 2p shifts of Al, Si, P and S were on average 6 to 7% larger than all-electron PySCF's, by up to 0.6 eV, and some metals' were off by as large a share or more. A small shift whose initial- and final-state parts nearly cancel can be off by a larger one. A member with unlike atoms of an element gives the sort that its note names. Unless the quantity names an element, that atom can be of another element from one member to the next, as the one that binds comes first. Outside metals each face has its own zero, its vacuum level, so a change of binding energy between faces includes that of their potentials, and spectra wouldn't show it as it stands. Members can differ in their site and coverage, and their own records have the known errors."], "members": [{"member": "SiH2I2", "note": "2p3/2 of Si in HI2Si, bonded to H and 2 I, and to O of the surface; its sort is unchecked against measurements", "r²SCAN": 107.92, "HSE06": 108.0, "PBEsol": 107.78}, {"member": "SiH2(NEt2)2", "note": "2p3/2 of Si in C4H12NSi, bonded to 2 H and N, and to O of the surface; its sort is unchecked against measurements", "r²SCAN": 107.24, "HSE06": 107.27, "PBEsol": 107.11}], "agreement": {"margin": 0.1, "all methods": {"on_each_member's_sign": {"agree": 2, "disagree": 0}, "on_each_pair's_order": {"agree": 1, "disagree": 0}}, "HSE06 against r²SCAN": {"on_each_member's_sign": {"agree": 2, "disagree": 0}, "on_each_pair's_order": {"agree": 1, "disagree": 0}, "mean_difference": 0.055, "mean_absolute_difference_as_percent_of_the_mean_size": 0.1, "mean_absolute_difference_in_changes_between_members_as_percent_of_their_mean_size": 7.4}, "PBEsol against r²SCAN": {"on_each_member's_sign": {"agree": 2, "disagree": 0}, "on_each_pair's_order": {"agree": 1, "disagree": 0}, "mean_difference": -0.135, "mean_absolute_difference_as_percent_of_the_mean_size": 0.1, "mean_absolute_difference_in_changes_between_members_as_percent_of_their_mean_size": 1.5}}}, {"quantity": "shift of the named atom's line from the free molecule's, in eV", "methods_and_checks": ["Plane-wave PAW DFT in VASP 6.6.1, as the difference of total energies with and without a core hole, corrected on a surface for the hole's periodic images. Each functional takes the same structure, which r²SCAN+rVV10 in our DFT code relaxed, mostly from a learned potential's proposal. Each element's binding energies are tied to one measured line, so the functionals' agreement on their size shows little, and it's their changes between members that test them. The runs have a frozen core, and on our test molecules r²SCAN's 2p shifts of Al, Si, P and S were on average 6 to 7% larger than all-electron PySCF's, by up to 0.6 eV, and some metals' were off by as large a share or more. A small shift whose initial- and final-state parts nearly cancel can be off by a larger one. A member with unlike atoms of an element gives the sort that its note names. Unless the quantity names an element, that atom can be of another element from one member to the next, as the one that binds comes first. Outside metals each face has its own zero, its vacuum level, so a change of binding energy between faces includes that of their potentials, and spectra wouldn't show it as it stands. Members can differ in their site and coverage, and their own records have the known errors."], "members": [{"member": "SiH2I2", "note": "2p3/2 of Si in HI2Si, bonded to H and 2 I, and to O of the surface; counted from free SiH2I2's Si bonded to 2 H and 2 I; its sort is unchecked against measurements", "r²SCAN": -0.1, "HSE06": -0.08, "PBEsol": -0.18}, {"member": "SiH2(NEt2)2", "note": "2p3/2 of Si in C4H12NSi, bonded to 2 H and N, and to O of the surface; counted from free SiH2(NEt2)2's Si bonded to 2 H and 2 N; its sort is unchecked against measurements", "r²SCAN": 1.12, "HSE06": 1.11, "PBEsol": 1.05}], "agreement": {"margin": 0.1, "all methods": {"on_each_member's_sign": {"agree": 1, "disagree": 0, "too_close_to_tell": 1}, "on_each_pair's_order": {"agree": 1, "disagree": 0}}, "HSE06 against r²SCAN": {"on_each_member's_sign": {"agree": 1, "disagree": 0, "too_close_to_tell": 1}, "on_each_pair's_order": {"agree": 1, "disagree": 0}, "mean_difference": 0.005, "mean_absolute_difference_as_percent_of_the_mean_size": 2.5, "mean_absolute_difference_in_changes_between_members_as_percent_of_their_mean_size": 2.5}, "PBEsol against r²SCAN": {"on_each_member's_sign": {"agree": 1, "disagree": 0, "too_close_to_tell": 1}, "on_each_pair's_order": {"agree": 1, "disagree": 0}, "mean_difference": -0.075, "mean_absolute_difference_as_percent_of_the_mean_size": 12.3, "mean_absolute_difference_in_changes_between_members_as_percent_of_their_mean_size": 0.8}}}, {"quantity": "shift from the substrate's own line, of a surface atom that the species has changed, in eV", "methods_and_checks": ["Plane-wave PAW DFT in VASP 6.6.1, as the difference of total energies with and without a core hole, corrected on a surface for the hole's periodic images. Each functional takes the same structure, which r²SCAN+rVV10 in our DFT code relaxed, mostly from a learned potential's proposal. Each element's binding energies are tied to one measured line, so the functionals' agreement on their size shows little, and it's their changes between members that test them. The runs have a frozen core, and on our test molecules r²SCAN's 2p shifts of Al, Si, P and S were on average 6 to 7% larger than all-electron PySCF's, by up to 0.6 eV, and some metals' were off by as large a share or more. A small shift whose initial- and final-state parts nearly cancel can be off by a larger one. A member with unlike atoms of an element gives the sort that its note names. Unless the quantity names an element, that atom can be of another element from one member to the next, as the one that binds comes first. Outside metals each face has its own zero, its vacuum level, so a change of binding energy between faces includes that of their potentials, and spectra wouldn't show it as it stands. Members can differ in their site and coverage, and their own records have the known errors."], "members": [{"member": "SiH2I2", "note": "1s of surface O bonded to Si, and to Si of the species; its sort is unchecked against measurements", "r²SCAN": -0.33, "HSE06": -0.35, "PBEsol": -0.34}, {"member": "SiH2(NEt2)2", "note": "2p3/2 of surface Si bonded to 3 O, and to N of the species; its sort is unchecked against measurements", "r²SCAN": -0.71, "HSE06": -0.69, "PBEsol": -0.67}], "agreement": {"margin": 0.1, "all methods": {"on_each_member's_sign": {"agree": 2, "disagree": 0}, "on_each_pair's_order": {"agree": 1, "disagree": 0}}, "HSE06 against r²SCAN": {"on_each_member's_sign": {"agree": 2, "disagree": 0}, "on_each_pair's_order": {"agree": 1, "disagree": 0}, "mean_difference": 0.0, "mean_absolute_difference_as_percent_of_the_mean_size": 3.8, "mean_absolute_difference_in_changes_between_members_as_percent_of_their_mean_size": 10.5}, "PBEsol against r²SCAN": {"on_each_member's_sign": {"agree": 2, "disagree": 0}, "on_each_pair's_order": {"agree": 1, "disagree": 0}, "mean_difference": 0.015, "mean_absolute_difference_as_percent_of_the_mean_size": 4.8, "mean_absolute_difference_in_changes_between_members_as_percent_of_their_mean_size": 13.2}}}]}